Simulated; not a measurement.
{"material": "amorphous Ta₀.₈Ti₀.₂O₂.₄ on GaN", "family": "amorphous insulators on GaN and silicon carbide", "design": {"channel": "GaN", "host": "Ta", "guest": "Ti", "share": 0.2, "nitrogen": 0}, "what": "one periodic stack of amorphous Ta₀.₈Ti₀.₂O₂.₄ and GaN(0001), with two interfaces", "formula": "Ga120Ta24Ti6H18N120O81", "method": "Quenched from the melt with the learned potential PET-MAD, and partly relaxed in r²SCAN with the channel's inner planes held. The barriers use this stack's line-up, HSE06 edges for the channel, and dielectric-dependent PBE0 edges for the vibrating glass. The channel is two mirrored halves, whose backs are capped with hydrogen and face each other across a gap.", "check_against_measurements": {"summary": "Barriers for holes were compared with 18 photoemission values from three groups, mostly of simple oxides on GaN. A change of insulator within one group's values was 0.63 eV off, against 1.03 eV for predicting no change, but among the metal oxides alone it was hardly better than predicting no change. Barriers for electrons failed the same check (1.6 eV off, no better than no change), and oxynitrides, the interface's own dipole and the other properties are unchecked.", "properties": {"barrier for holes": {"bar": "missed, with an error in a change of 0.63 eV, where 0.5 was allowed and predicting no change gives 1.03", "least_change_taken_as_resolved": "0.65 eV"}}, "failed": {"barrier for electrons": "an error in a change of 1.63 eV, against a bar of 0.50 and 1.60 for predicting no change"}}, "known_limit": "Against 12 measured cases on GaN and SiC, ten of this method's conduction edges were within about 0.8 eV, as often high as low. MgO's was about 3 eV too low, and that of an oxide of Al and Ti 1.5 eV too high. So a change in the barrier for electrons between insulators was no better than predicting none.", "caveats": ["By our own rule, a cell is partly crystallised if its cations' strongest Bragg peak is over half a perfect crystal's. Glassy ones have 0.15 to 0.4 of it, and some lie between.", "The hybrid's gaps of these glasses can miss those of real films by about 2 eV either way. Silica's is 9.9 eV against a measured 8.9 (Afanas'ev and Stesmans, 2000), and MgO's barriers on GaN are 2.3 eV for holes and 0.1 for electrons, against a measured 1.2 and 2.8 (Supardan and colleagues, 2019)."], "against_photoemission": "This very pair wasn't compared. In the check's Ta₂O₅ on GaN, the insulator's conduction edge over the channel's valence edge is 0.78 eV above one group's measured value, and the barrier for holes is 0.44 eV above one group's measured value. This design may miss by another amount.", "quench_ps": 13.8, "partly_crystallised": false, "strongest_bragg_peak_of_the_cations": 0.288, "barriers_ev": {"electrons": 0.8, "holes": 1.488}, "r2scan_gap_at_one_k_point_ev": 2.364, "largest_force_left_ev_angstrom": 0.246, "structure_from_learned_potential": {"lattice_angstrom": [[9.567, 5.524, 0.0], [-9.567, 5.524, 0.0], [0.0, 0.0, 45.425]], "sites_fractional": [["Ga", 0.0024, 0.5058, 0.6177], ["Ga", 0.1695, 0.8351, 0.6179], ["Ga", 0.0013, 0.9994, 0.6147], ["Ga", 0.1644, 0.336, 0.62], ["Ga", 0.3348, 0.6703, 0.6185], ["Ga", 0.3348, 0.1663, 0.6174], ["Ga", 0.5019, 0.5019, 0.6176], ["Ga", 0.6653, 0.8336, 0.6172], ["Ga", 0.5, 0.0006, 0.6174], ["Ga", 0.6667, 0.3304, 0.6193], ["Ga", 0.8325, 0.6686, 0.6167], ["Ga", 0.8324, 0.1641, 0.6141], ["N", 0.1693, 0.6693, 0.603], ["N", 0.3342, 0.0003, 0.6029], ["N", 0.1694, 0.1724, 0.6043], ["N", 0.3319, 0.5004, 0.6052], ["N", 0.5002, 0.8349, 0.6032], ["N", 0.502, 0.3341, 0.6045], ["N", 0.6657, 0.6682, 0.6023], ["N", 0.8332, 0.9969, 0.6023], ["N", 0.6652, 0.1659, 0.6026], ["N", 0.8316, 0.4991, 0.6046], ["N", 0.0029, 0.8323, 0.603], ["N", 0.9999, 0.336, 0.6041], ["Ga", 0.1676, 0.6675, 0.5606], ["Ga", 0.3334, 0.9996, 0.5604], ["Ga", 0.1679, 0.1686, 0.5608], ["Ga", 0.3331, 0.5002, 0.5614], ["Ga", 0.4999, 0.8335, 0.5606], ["Ga", 0.5008, 0.3336, 0.5611], ["Ga", 0.6664, 0.667, 0.5602], ["Ga", 0.8326, 0.9985, 0.5597], ["Ga", 0.6655, 0.1665, 0.5601], ["Ga", 0.8328, 0.4994, 0.5611], ["Ga", 0.0008, 0.8325, 0.5602], ["Ga", 0.001, 0.3345, 0.5607], ["N", 0.0, 0.5, 0.5464], ["N", 0.1667, 0.8333, 0.5464], ["N", 0.0, 0.0, 0.5464], ["N", 0.1667, 0.3333, 0.5464], ["N", 0.3333, 0.6667, 0.5464], ["N", 0.3333, 0.1667, 0.5464], ["N", 0.5, 0.5, 0.5464], ["N", 0.6667, 0.8333, 0.5464], ["N", 0.5, 0.0, 0.5464], ["N", 0.6667, 0.3333, 0.5464], ["N", 0.8333, 0.6667, 0.5464], ["N", 0.8333, 0.1667, 0.5464], ["Ga", 0.0, 0.5, 0.5033], ["Ga", 0.1667, 0.8333, 0.5033], ["Ga", 0.0, 0.0, 0.5033], ["Ga", 0.1667, 0.3333, 0.5033], ["Ga", 0.3333, 0.6667, 0.5033], ["Ga", 0.3333, 0.1667, 0.5033], ["Ga", 0.5, 0.5, 0.5033], ["Ga", 0.6667, 0.8333, 0.5033], ["Ga", 0.5, 0.0, 0.5033], ["Ga", 0.6667, 0.3333, 0.5033], ["Ga", 0.8333, 0.6667, 0.5033], ["Ga", 0.8333, 0.1667, 0.5033], ["N", 0.1667, 0.6667, 0.4892], ["N", 0.3333, 1.0, 0.4892], ["N", 0.1667, 0.1667, 0.4892], ["N", 0.3333, 0.5, 0.4892], ["N", 0.5, 0.8333, 0.4892], ["N", 0.5, 0.3333, 0.4892], ["N", 0.6667, 0.6667, 0.4892], ["N", 0.8333, 1.0, 0.4892], ["N", 0.6667, 0.1667, 0.4892], ["N", 0.8333, 0.5, 0.4892], ["N", 0.0, 0.8333, 0.4892], ["N", 1.0, 0.3333, 0.4892], ["Ga", 0.1667, 0.6667, 0.4461], ["Ga", 0.3333, 1.0, 0.4461], ["Ga", 0.1667, 0.1667, 0.4461], ["Ga", 0.3333, 0.5, 0.4461], ["Ga", 0.5, 0.8333, 0.4461], ["Ga", 0.5, 0.3333, 0.4461], ["Ga", 0.6667, 0.6667, 0.4461], ["Ga", 0.8333, 1.0, 0.4461], ["Ga", 0.6667, 0.1667, 0.4461], ["Ga", 0.8333, 0.5, 0.4461], ["Ga", 0.0, 0.8333, 0.4461], ["Ga", 1.0, 0.3333, 0.4461], ["N", 0.0, 0.5, 0.4321], ["N", 0.1667, 0.8333, 0.4321], ["N", 0.0, 0.0, 0.4321], ["N", 0.1667, 0.3333, 0.4321], ["N", 0.3333, 0.6667, 0.4321], ["N", 0.3333, 0.1667, 0.4321], ["N", 0.5, 0.5, 0.4321], ["N", 0.6667, 0.8333, 0.4321], ["N", 0.5, 0.0, 0.4321], ["N", 0.6667, 0.3333, 0.4321], ["N", 0.8333, 0.6667, 0.4321], ["N", 0.8333, 0.1667, 0.4321], ["Ga", 0.0, 0.5, 0.389], ["Ga", 0.1667, 0.8333, 0.389], ["Ga", 0.0, 0.0, 0.389], ["Ga", 0.1667, 0.3333, 0.389], ["Ga", 0.3333, 0.6667, 0.389], ["Ga", 0.3333, 0.1667, 0.389], ["Ga", 0.5, 0.5, 0.389], ["Ga", 0.6667, 0.8333, 0.389], ["Ga", 0.5, 0.0, 0.389], ["Ga", 0.6667, 0.3333, 0.389], ["Ga", 0.8333, 0.6667, 0.389], ["Ga", 0.8333, 0.1667, 0.389], ["N", 0.1667, 0.6667, 0.3749], ["N", 0.3333, 1.0, 0.3749], ["N", 0.1667, 0.1667, 0.3749], ["N", 0.3333, 0.5, 0.3749], ["N", 0.5, 0.8333, 0.3749], ["N", 0.5, 0.3333, 0.3749], ["N", 0.6667, 0.6667, 0.3749], ["N", 0.8333, 1.0, 0.3749], ["N", 0.6667, 0.1667, 0.3749], ["N", 0.8333, 0.5, 0.3749], ["N", 0.0, 0.8333, 0.3749], ["N", 1.0, 0.3333, 0.3749], ["H", 0.3333, 1.0, 0.3524], ["H", 0.1667, 0.1667, 0.3524], ["H", 0.3333, 0.5, 0.3524], ["H", 0.5, 0.8333, 0.3524], ["H", 0.6667, 0.6667, 0.3524], ["H", 0.6667, 0.1667, 0.3524], ["H", 0.8333, 0.5, 0.3524], ["H", 0.0, 0.8333, 0.3524], ["H", 1.0, 0.3333, 0.3524], ["Ga", 0.0003, 0.4955, 0.9968], ["Ga", 0.1623, 0.8314, 0.9988], ["Ga", 0.9962, 0.9986, 0.9971], ["Ga", 0.1667, 0.3286, 0.0007], ["Ga", 0.3321, 0.6631, 0.0009], ["Ga", 0.333, 0.1635, 0.0017], ["Ga", 0.4996, 0.5001, 0.0013], ["Ga", 0.6639, 0.8318, 0.9994], ["Ga", 0.4939, 0.9951, 0.001], ["Ga", 0.6646, 0.3339, 0.9995], ["Ga", 0.8363, 0.6768, 0.0005], ["Ga", 0.8303, 0.1648, 0.0021], ["N", 0.1638, 0.6641, 0.0123], ["N", 0.3288, 0.9947, 0.0152], ["N", 0.1647, 0.1617, 0.0141], ["N", 0.3307, 0.4974, 0.015], ["N", 0.4978, 0.8303, 0.0148], ["N", 0.4989, 0.3329, 0.0143], ["N", 0.6652, 0.6673, 0.0145], ["N", 0.8313, 0.9964, 0.0139], ["N", 0.6609, 0.1655, 0.014], ["N", 0.8357, 0.5037, 0.0118], ["N", 0.0051, 0.8393, 0.0152], ["N", 1.0, 0.3319, 0.0139], ["Ga", 0.1659, 0.6666, 0.0562], ["Ga", 0.3322, 0.9986, 0.0574], ["Ga", 0.1657, 0.1651, 0.0569], ["Ga", 0.333, 0.4996, 0.0574], ["Ga", 0.5002, 0.8329, 0.0573], ["Ga", 0.4999, 0.3332, 0.0572], ["Ga", 0.6668, 0.6674, 0.0572], ["Ga", 0.8338, 0.9988, 0.0568], ["Ga", 0.6654, 0.1665, 0.0571], ["Ga", 0.8345, 0.5011, 0.056], ["Ga", 0.0017, 0.8353, 0.0572], ["Ga", 0.0007, 0.334, 0.0569], ["N", 0.0, 0.5, 0.0713], ["N", 0.1667, 0.8333, 0.0713], ["N", 0.0, 0.0, 0.0713], ["N", 0.1667, 0.3333, 0.0713], ["N", 0.3333, 0.6667, 0.0713], ["N", 0.3333, 0.1667, 0.0713], ["N", 0.5, 0.5, 0.0713], ["N", 0.6667, 0.8333, 0.0713], ["N", 0.5, 0.0, 0.0713], ["N", 0.6667, 0.3333, 0.0713], ["N", 0.8333, 0.6667, 0.0713], ["N", 0.8333, 0.1667, 0.0713], ["Ga", 0.0, 0.5, 0.1143], ["Ga", 0.1667, 0.8333, 0.1143], ["Ga", 0.0, 0.0, 0.1143], ["Ga", 0.1667, 0.3333, 0.1143], ["Ga", 0.3333, 0.6667, 0.1143], ["Ga", 0.3333, 0.1667, 0.1143], ["Ga", 0.5, 0.5, 0.1143], ["Ga", 0.6667, 0.8333, 0.1143], ["Ga", 0.5, 0.0, 0.1143], ["Ga", 0.6667, 0.3333, 0.1143], ["Ga", 0.8333, 0.6667, 0.1143], ["Ga", 0.8333, 0.1667, 0.1143], ["N", 0.1667, 0.6667, 0.1284], ["N", 0.3333, 1.0, 0.1284], ["N", 0.1667, 0.1667, 0.1284], ["N", 0.3333, 0.5, 0.1284], ["N", 0.5, 0.8333, 0.1284], ["N", 0.5, 0.3333, 0.1284], ["N", 0.6667, 0.6667, 0.1284], ["N", 0.8333, 1.0, 0.1284], ["N", 0.6667, 0.1667, 0.1284], ["N", 0.8333, 0.5, 0.1284], ["N", 0.0, 0.8333, 0.1284], ["N", 1.0, 0.3333, 0.1284], ["Ga", 0.1667, 0.6667, 0.1715], ["Ga", 0.3333, 1.0, 0.1715], ["Ga", 0.1667, 0.1667, 0.1715], ["Ga", 0.3333, 0.5, 0.1715], ["Ga", 0.5, 0.8333, 0.1715], ["Ga", 0.5, 0.3333, 0.1715], ["Ga", 0.6667, 0.6667, 0.1715], ["Ga", 0.8333, 1.0, 0.1715], ["Ga", 0.6667, 0.1667, 0.1715], ["Ga", 0.8333, 0.5, 0.1715], ["Ga", 0.0, 0.8333, 0.1715], ["Ga", 1.0, 0.3333, 0.1715], ["N", 0.0, 0.5, 0.1856], ["N", 0.1667, 0.8333, 0.1856], ["N", 0.0, 0.0, 0.1856], ["N", 0.1667, 0.3333, 0.1856], ["N", 0.3333, 0.6667, 0.1856], ["N", 0.3333, 0.1667, 0.1856], ["N", 0.5, 0.5, 0.1856], ["N", 0.6667, 0.8333, 0.1856], ["N", 0.5, 0.0, 0.1856], ["N", 0.6667, 0.3333, 0.1856], ["N", 0.8333, 0.6667, 0.1856], ["N", 0.8333, 0.1667, 0.1856], ["Ga", 0.0, 0.5, 0.2287], ["Ga", 0.1667, 0.8333, 0.2287], ["Ga", 0.0, 0.0, 0.2287], ["Ga", 0.1667, 0.3333, 0.2287], ["Ga", 0.3333, 0.6667, 0.2287], ["Ga", 0.3333, 0.1667, 0.2287], ["Ga", 0.5, 0.5, 0.2287], ["Ga", 0.6667, 0.8333, 0.2287], ["Ga", 0.5, 0.0, 0.2287], ["Ga", 0.6667, 0.3333, 0.2287], ["Ga", 0.8333, 0.6667, 0.2287], ["Ga", 0.8333, 0.1667, 0.2287], ["N", 0.1667, 0.6667, 0.2428], ["N", 0.3333, 1.0, 0.2428], ["N", 0.1667, 0.1667, 0.2428], ["N", 0.3333, 0.5, 0.2428], ["N", 0.5, 0.8333, 0.2428], ["N", 0.5, 0.3333, 0.2428], ["N", 0.6667, 0.6667, 0.2428], ["N", 0.8333, 1.0, 0.2428], ["N", 0.6667, 0.1667, 0.2428], ["N", 0.8333, 0.5, 0.2428], ["N", 0.0, 0.8333, 0.2428], ["N", 1.0, 0.3333, 0.2428], ["H", 0.3333, 1.0, 0.2652], ["H", 0.1667, 0.1667, 0.2652], ["H", 0.3333, 0.5, 0.2652], ["H", 0.5, 0.8333, 0.2652], ["H", 0.6667, 0.6667, 0.2652], ["H", 0.6667, 0.1667, 0.2652], ["H", 0.8333, 0.5, 0.2652], ["H", 0.0, 0.8333, 0.2652], ["H", 1.0, 0.3333, 0.2652], ["O", 0.8222, 0.343, 0.9076], ["O", 0.0901, 0.6063, 0.9017], ["O", 0.181, 0.4061, 0.913], ["Ta", 0.7564, 0.0345, 0.7867], ["Ti", 0.6644, 0.6643, 0.6755], ["Ti", 0.1465, 0.6759, 0.6832], ["O", 0.848, 0.5456, 0.7603], ["O", 0.1571, 0.9508, 0.8152], ["Ta", 0.9523, 0.8225, 0.9289], ["Ta", 0.5015, 0.2335, 0.7469], ["Ti", 0.3277, 0.0096, 0.6822], ["O", 0.6753, 0.2917, 0.659], ["O", 0.6602, 0.3462, 0.9593], ["O", 0.0104, 0.472, 0.9568], ["O", 0.341, 0.7016, 0.6588], ["O", 0.3635, 0.9518, 0.853], ["O", 0.7887, 0.1929, 0.8075], ["O", 0.6343, 0.8142, 0.6581], ["O", 0.957, 0.7869, 0.8859], ["Ta", 0.8671, 0.6835, 0.7314], ["Ta", 0.1298, 0.4827, 0.8308], ["O", 0.1396, 0.0031, 0.9214], ["O", 0.3422, 0.1358, 0.6571], ["Ta", 0.4148, 0.7472, 0.7928], ["Ta", 0.5035, 0.9998, 0.8814], ["Ta", 0.0781, 0.3522, 0.6982], ["O", 0.4114, 0.6183, 0.7631], ["O", 0.3503, 0.3227, 0.9215], ["O", 0.6998, 0.69, 0.7607], ["O", 0.8084, 0.1545, 0.9626], ["O", 0.6995, 0.3583, 0.8135], ["O", 0.4014, 0.2001, 0.8416], ["Ta", 0.3859, 0.2798, 0.8786], ["Ti", 0.8314, 0.6842, 0.8594], ["Ta", 0.7999, 0.0329, 0.9337], ["O", 0.1655, 0.5438, 0.706], ["O", 0.5873, 0.8961, 0.7721], ["O", 0.2226, 0.6339, 0.8025], ["Ta", 0.491, 0.8326, 0.6858], ["O", 0.367, 0.8651, 0.9124], ["Ta", 0.9861, 0.9099, 0.7964], ["O", 0.0893, 0.1072, 0.7819], ["O", 0.3486, 0.655, 0.9595], ["O", 0.9791, 0.3727, 0.766], ["O", 0.8645, 0.7809, 0.9667], ["O", 0.3477, 0.1326, 0.9621], ["O", 0.5266, 0.8501, 0.8682], ["O", 0.6419, 0.864, 0.9591], ["O", 0.1498, 0.3553, 0.8068], ["O", 0.4794, 0.3927, 0.7456], ["O", 0.4956, 0.7027, 0.8224], ["Ta", 0.4823, 0.6554, 0.8664], ["O", 0.4577, 0.6553, 0.91], ["O", 0.6392, 0.0056, 0.9138], ["O", 0.3962, 0.1357, 0.7789], ["O", 0.8381, 0.9496, 0.8074], ["O", 0.6862, 0.5736, 0.7113], ["O", 0.678, 0.2651, 0.7555], ["O", 0.5034, 0.5213, 0.9612], ["Ta", 0.7206, 0.4235, 0.9226], ["O", 0.4002, 0.9129, 0.7996], ["O", 0.0022, 0.0619, 0.9574], ["O", 0.14, 0.835, 0.9568], ["O", 0.4709, 0.1414, 0.7116], ["O", 0.9563, 0.4842, 0.8165], ["Ta", 0.305, 0.9895, 0.936], ["O", 0.9787, 0.3676, 0.8593], ["O", 0.9808, 0.8313, 0.7606], ["O", 0.5251, 0.5207, 0.6577], ["Ti", 0.3662, 0.4897, 0.937], ["O", 0.8107, 0.1294, 0.654], ["O", 0.9588, 0.1771, 0.9124], ["O", 0.6353, 0.003, 0.7045], ["O", 0.5759, 0.379, 0.897], ["O", 0.1418, 0.3466, 0.6609], ["Ta", 0.1371, 0.1991, 0.9253], ["O", 0.42, 0.4523, 0.8647], ["O", 0.8576, 0.8369, 0.7091], ["O", 0.0092, 0.9965, 0.6546], ["O", 0.0054, 0.6849, 0.7086], ["O", 0.8039, 0.5025, 0.8645], ["O", 0.1797, 0.3446, 0.7358], ["O", 0.3386, 0.8397, 0.7032], ["O", 0.8837, 0.1152, 0.757], ["Ta", 0.3469, 0.0356, 0.8178], ["O", 0.4113, 0.1062, 0.9017], ["O", 0.1896, 0.1875, 0.8834], ["O", 0.8325, 0.8866, 0.9176], ["O", 0.2065, 0.3315, 0.9611], ["Ta", 0.7157, 0.1714, 0.6806], ["O", 0.8138, 0.6902, 0.6559], ["O", 0.5075, 0.0003, 0.6593], ["Ta", 0.0751, 0.2647, 0.7691], ["Ta", 0.0274, 0.4413, 0.9166], ["O", 0.1858, 0.0056, 0.7063], ["O", 0.437, 0.9446, 0.9618], ["Ta", 0.7966, 0.3456, 0.8478], ["O", 0.2744, 0.5733, 0.8569], ["O", 0.0339, 0.5531, 0.6571], ["O", 0.8861, 0.3036, 0.7002], ["O", 0.6503, 0.1702, 0.8633], ["O", 0.8395, 0.6127, 0.9271], ["O", 0.5301, 0.6962, 0.7076], ["O", 0.1926, 0.8465, 0.6591], ["Ta", 0.8339, 0.3963, 0.782], ["Ta", 0.5404, 0.591, 0.741], ["O", 0.8961, 0.7546, 0.8226], ["Ti", 0.4693, 0.8112, 0.9384], ["Ta", 0.0184, 0.9924, 0.6941], ["O", 0.0133, 0.1478, 0.7049], ["O", 0.6684, 0.6865, 0.8653]]}, "structure_after_r2scan": {"lattice_angstrom": [[9.567, 5.524, 0.0], [-9.567, 5.524, 0.0], [0.0, 0.0, 45.425]], "sites_fractional": [["Ga", 0.0014, 0.5049, 0.618], ["Ga", 0.1684, 0.8332, 0.6182], ["Ga", 0.0006, 0.9977, 0.6156], ["Ga", 0.163, 0.335, 0.6196], ["Ga", 0.3341, 0.6689, 0.6183], ["Ga", 0.3339, 0.1648, 0.6173], ["Ga", 0.5009, 0.4999, 0.6177], ["Ga", 0.6644, 0.8316, 0.6176], ["Ga", 0.4992, 0.999, 0.6173], ["Ga", 0.6661, 0.3293, 0.6189], ["Ga", 0.8318, 0.6674, 0.6168], ["Ga", 0.8307, 0.1631, 0.6147], ["N", 0.1685, 0.6681, 0.6032], ["N", 0.3331, 0.9983, 0.603], ["N", 0.1679, 0.1705, 0.6045], ["N", 0.3315, 0.4991, 0.6051], ["N", 0.5003, 0.834, 0.6032], ["N", 0.501, 0.3326, 0.6044], ["N", 0.6649, 0.6668, 0.6025], ["N", 0.8329, 0.9961, 0.603], ["N", 0.6641, 0.1645, 0.6025], ["N", 0.8312, 0.4985, 0.6045], ["N", 0.0022, 0.831, 0.6031], ["N", 0.9981, 0.3349, 0.6042], ["Ga", 0.1673, 0.6674, 0.5606], ["Ga", 0.3332, 0.9993, 0.5604], ["Ga", 0.1674, 0.1682, 0.5609], ["Ga", 0.3331, 0.5001, 0.5613], ["Ga", 0.5001, 0.8335, 0.5606], ["Ga", 0.5007, 0.3335, 0.561], ["Ga", 0.6664, 0.6669, 0.5603], ["Ga", 0.8326, 0.9985, 0.5601], ["Ga", 0.6655, 0.1664, 0.5601], ["Ga", 0.8329, 0.4995, 0.5611], ["Ga", 0.0007, 0.8324, 0.5604], ["Ga", 0.0005, 0.3343, 0.5608], ["N", 0.0, 0.5, 0.5464], ["N", 0.1667, 0.8333, 0.5464], ["N", 0.0, 0.0, 0.5464], ["N", 0.1667, 0.3333, 0.5464], ["N", 0.3333, 0.6667, 0.5464], ["N", 0.3333, 0.1667, 0.5464], ["N", 0.5, 0.5, 0.5464], ["N", 0.6667, 0.8333, 0.5464], ["N", 0.5, 0.0, 0.5464], ["N", 0.6667, 0.3333, 0.5464], ["N", 0.8333, 0.6667, 0.5464], ["N", 0.8333, 0.1667, 0.5464], ["Ga", 0.0, 0.5, 0.5033], ["Ga", 0.1667, 0.8333, 0.5033], ["Ga", 0.0, 0.0, 0.5033], ["Ga", 0.1667, 0.3333, 0.5033], ["Ga", 0.3333, 0.6667, 0.5033], ["Ga", 0.3333, 0.1667, 0.5033], ["Ga", 0.5, 0.5, 0.5033], ["Ga", 0.6667, 0.8333, 0.5033], ["Ga", 0.5, 0.0, 0.5033], ["Ga", 0.6667, 0.3333, 0.5033], ["Ga", 0.8333, 0.6667, 0.5033], ["Ga", 0.8333, 0.1667, 0.5033], ["N", 0.1667, 0.6667, 0.4892], ["N", 0.3333, 1.0, 0.4892], ["N", 0.1667, 0.1667, 0.4892], ["N", 0.3333, 0.5, 0.4892], ["N", 0.5, 0.8333, 0.4892], ["N", 0.5, 0.3333, 0.4892], ["N", 0.6667, 0.6667, 0.4892], ["N", 0.8333, 1.0, 0.4892], ["N", 0.6667, 0.1667, 0.4892], ["N", 0.8333, 0.5, 0.4892], ["N", 0.0, 0.8333, 0.4892], ["N", 1.0, 0.3333, 0.4892], ["Ga", 0.1667, 0.6667, 0.4461], ["Ga", 0.3333, 1.0, 0.4461], ["Ga", 0.1667, 0.1667, 0.4461], ["Ga", 0.3333, 0.5, 0.4461], ["Ga", 0.5, 0.8333, 0.4461], ["Ga", 0.5, 0.3333, 0.4461], ["Ga", 0.6667, 0.6667, 0.4461], ["Ga", 0.8333, 1.0, 0.4461], ["Ga", 0.6667, 0.1667, 0.4461], ["Ga", 0.8333, 0.5, 0.4461], ["Ga", 0.0, 0.8333, 0.4461], ["Ga", 1.0, 0.3333, 0.4461], ["N", 0.0, 0.5, 0.4321], ["N", 0.1667, 0.8333, 0.4321], ["N", 0.0, 0.0, 0.4321], ["N", 0.1667, 0.3333, 0.4321], ["N", 0.3333, 0.6667, 0.4321], ["N", 0.3333, 0.1667, 0.4321], ["N", 0.5, 0.5, 0.4321], ["N", 0.6667, 0.8333, 0.4321], ["N", 0.5, 0.0, 0.4321], ["N", 0.6667, 0.3333, 0.4321], ["N", 0.8333, 0.6667, 0.4321], ["N", 0.8333, 0.1667, 0.4321], ["Ga", 0.0, 0.5, 0.389], ["Ga", 0.1667, 0.8333, 0.389], ["Ga", 0.0, 0.0, 0.389], ["Ga", 0.1667, 0.3333, 0.389], ["Ga", 0.3333, 0.6667, 0.389], ["Ga", 0.3333, 0.1667, 0.389], ["Ga", 0.5, 0.5, 0.389], ["Ga", 0.6667, 0.8333, 0.389], ["Ga", 0.5, 0.0, 0.389], ["Ga", 0.6667, 0.3333, 0.389], ["Ga", 0.8333, 0.6667, 0.389], ["Ga", 0.8333, 0.1667, 0.389], ["N", 0.1667, 0.6667, 0.3749], ["N", 0.3333, 1.0, 0.3749], ["N", 0.1667, 0.1667, 0.3749], ["N", 0.3333, 0.5, 0.3749], ["N", 0.5, 0.8333, 0.3749], ["N", 0.5, 0.3333, 0.3749], ["N", 0.6667, 0.6667, 0.3749], ["N", 0.8333, 1.0, 0.3749], ["N", 0.6667, 0.1667, 0.3749], ["N", 0.8333, 0.5, 0.3749], ["N", 0.0, 0.8333, 0.3749], ["N", 1.0, 0.3333, 0.3749], ["H", 0.3333, 1.0, 0.3524], ["H", 0.1667, 0.1667, 0.3524], ["H", 0.3333, 0.5, 0.3524], ["H", 0.5, 0.8333, 0.3524], ["H", 0.6667, 0.6667, 0.3524], ["H", 0.6667, 0.1667, 0.3524], ["H", 0.8333, 0.5, 0.3524], ["H", 0.0, 0.8333, 0.3524], ["H", 1.0, 0.3333, 0.3524], ["Ga", 0.0011, 0.4973, 0.9962], ["Ga", 0.1649, 0.8349, 0.9992], ["Ga", 0.9939, 0.9942, 0.9971], ["Ga", 0.1681, 0.3292, 0.0004], ["Ga", 0.334, 0.665, 0.0008], ["Ga", 0.335, 0.1657, 0.0015], ["Ga", 0.5014, 0.5022, 0.0013], ["Ga", 0.6669, 0.8346, 0.9991], ["Ga", 0.4954, 0.9969, 0.0014], ["Ga", 0.6666, 0.3367, 0.9996], ["Ga", 0.8378, 0.6801, 0.001], ["Ga", 0.8327, 0.1679, 0.0027], ["N", 0.1656, 0.6663, 0.0118], ["N", 0.3308, 0.9973, 0.0152], ["N", 0.1646, 0.1611, 0.0136], ["N", 0.3321, 0.4986, 0.0147], ["N", 0.4999, 0.8321, 0.0147], ["N", 0.5007, 0.3351, 0.0143], ["N", 0.666, 0.6694, 0.0147], ["N", 0.8329, 0.9989, 0.014], ["N", 0.6627, 0.1678, 0.0139], ["N", 0.8375, 0.5063, 0.0118], ["N", 0.0077, 0.8393, 0.0159], ["N", 0.0029, 0.3353, 0.0138], ["Ga", 0.1659, 0.6668, 0.056], ["Ga", 0.3322, 0.9989, 0.0575], ["Ga", 0.1656, 0.165, 0.0566], ["Ga", 0.333, 0.4998, 0.0573], ["Ga", 0.5004, 0.8331, 0.0573], ["Ga", 0.5002, 0.3336, 0.0572], ["Ga", 0.6667, 0.6676, 0.0573], ["Ga", 0.8338, 0.9989, 0.0569], ["Ga", 0.6654, 0.1667, 0.0572], ["Ga", 0.8348, 0.5015, 0.056], ["Ga", 0.0019, 0.8352, 0.0576], ["Ga", 0.0013, 0.3347, 0.0569], ["N", 0.0, 0.5, 0.0713], ["N", 0.1667, 0.8333, 0.0713], ["N", 0.0, 0.0, 0.0713], ["N", 0.1667, 0.3333, 0.0713], ["N", 0.3333, 0.6667, 0.0713], ["N", 0.3333, 0.1667, 0.0713], ["N", 0.5, 0.5, 0.0713], ["N", 0.6667, 0.8333, 0.0713], ["N", 0.5, 0.0, 0.0713], ["N", 0.6667, 0.3333, 0.0713], ["N", 0.8333, 0.6667, 0.0713], ["N", 0.8333, 0.1667, 0.0713], ["Ga", 0.0, 0.5, 0.1143], ["Ga", 0.1667, 0.8333, 0.1143], ["Ga", 0.0, 0.0, 0.1143], ["Ga", 0.1667, 0.3333, 0.1143], ["Ga", 0.3333, 0.6667, 0.1143], ["Ga", 0.3333, 0.1667, 0.1143], ["Ga", 0.5, 0.5, 0.1143], ["Ga", 0.6667, 0.8333, 0.1143], ["Ga", 0.5, 0.0, 0.1143], ["Ga", 0.6667, 0.3333, 0.1143], ["Ga", 0.8333, 0.6667, 0.1143], ["Ga", 0.8333, 0.1667, 0.1143], ["N", 0.1667, 0.6667, 0.1284], ["N", 0.3333, 1.0, 0.1284], ["N", 0.1667, 0.1667, 0.1284], ["N", 0.3333, 0.5, 0.1284], ["N", 0.5, 0.8333, 0.1284], ["N", 0.5, 0.3333, 0.1284], ["N", 0.6667, 0.6667, 0.1284], ["N", 0.8333, 1.0, 0.1284], ["N", 0.6667, 0.1667, 0.1284], ["N", 0.8333, 0.5, 0.1284], ["N", 0.0, 0.8333, 0.1284], ["N", 1.0, 0.3333, 0.1284], ["Ga", 0.1667, 0.6667, 0.1715], ["Ga", 0.3333, 1.0, 0.1715], ["Ga", 0.1667, 0.1667, 0.1715], ["Ga", 0.3333, 0.5, 0.1715], ["Ga", 0.5, 0.8333, 0.1715], ["Ga", 0.5, 0.3333, 0.1715], ["Ga", 0.6667, 0.6667, 0.1715], ["Ga", 0.8333, 1.0, 0.1715], ["Ga", 0.6667, 0.1667, 0.1715], ["Ga", 0.8333, 0.5, 0.1715], ["Ga", 0.0, 0.8333, 0.1715], ["Ga", 1.0, 0.3333, 0.1715], ["N", 0.0, 0.5, 0.1856], ["N", 0.1667, 0.8333, 0.1856], ["N", 0.0, 0.0, 0.1856], ["N", 0.1667, 0.3333, 0.1856], ["N", 0.3333, 0.6667, 0.1856], ["N", 0.3333, 0.1667, 0.1856], ["N", 0.5, 0.5, 0.1856], ["N", 0.6667, 0.8333, 0.1856], ["N", 0.5, 0.0, 0.1856], ["N", 0.6667, 0.3333, 0.1856], ["N", 0.8333, 0.6667, 0.1856], ["N", 0.8333, 0.1667, 0.1856], ["Ga", 0.0, 0.5, 0.2287], ["Ga", 0.1667, 0.8333, 0.2287], ["Ga", 0.0, 0.0, 0.2287], ["Ga", 0.1667, 0.3333, 0.2287], ["Ga", 0.3333, 0.6667, 0.2287], ["Ga", 0.3333, 0.1667, 0.2287], ["Ga", 0.5, 0.5, 0.2287], ["Ga", 0.6667, 0.8333, 0.2287], ["Ga", 0.5, 0.0, 0.2287], ["Ga", 0.6667, 0.3333, 0.2287], ["Ga", 0.8333, 0.6667, 0.2287], ["Ga", 0.8333, 0.1667, 0.2287], ["N", 0.1667, 0.6667, 0.2428], ["N", 0.3333, 1.0, 0.2428], ["N", 0.1667, 0.1667, 0.2428], ["N", 0.3333, 0.5, 0.2428], ["N", 0.5, 0.8333, 0.2428], ["N", 0.5, 0.3333, 0.2428], ["N", 0.6667, 0.6667, 0.2428], ["N", 0.8333, 1.0, 0.2428], ["N", 0.6667, 0.1667, 0.2428], ["N", 0.8333, 0.5, 0.2428], ["N", 0.0, 0.8333, 0.2428], ["N", 1.0, 0.3333, 0.2428], ["H", 0.3333, 1.0, 0.2652], ["H", 0.1667, 0.1667, 0.2652], ["H", 0.3333, 0.5, 0.2652], ["H", 0.5, 0.8333, 0.2652], ["H", 0.6667, 0.6667, 0.2652], ["H", 0.6667, 0.1667, 0.2652], ["H", 0.8333, 0.5, 0.2652], ["H", 0.0, 0.8333, 0.2652], ["H", 1.0, 0.3333, 0.2652], ["O", 0.829, 0.3678, 0.9051], ["O", 0.1076, 0.6281, 0.9037], ["O", 0.1914, 0.4215, 0.9138], ["Ta", 0.7451, 0.0195, 0.7806], ["Ti", 0.663, 0.6577, 0.6759], ["Ti", 0.1381, 0.6718, 0.6845], ["O", 0.8496, 0.545, 0.7644], ["O", 0.1678, 0.9613, 0.8149], ["Ta", 0.9604, 0.8488, 0.9318], ["Ta", 0.4912, 0.2319, 0.7436], ["Ti", 0.3297, 0.0072, 0.6815], ["O", 0.6718, 0.2904, 0.6584], ["O", 0.6698, 0.355, 0.9592], ["O", 0.0058, 0.4733, 0.9559], ["O", 0.3419, 0.6978, 0.6583], ["O", 0.3789, 0.9656, 0.8516], ["O", 0.7421, 0.168, 0.7974], ["O", 0.6339, 0.8079, 0.6585], ["O", 0.9745, 0.8118, 0.8892], ["Ta", 0.8629, 0.6772, 0.7346], ["Ta", 0.1367, 0.4856, 0.8323], ["O", 0.1544, 0.0237, 0.9206], ["O", 0.3389, 0.1327, 0.6568], ["Ta", 0.4114, 0.7479, 0.7919], ["Ta", 0.5132, 0.0163, 0.8814], ["Ta", 0.0703, 0.348, 0.6975], ["O", 0.4018, 0.6038, 0.7646], ["O", 0.3591, 0.3347, 0.9209], ["O", 0.6952, 0.6829, 0.7616], ["O", 0.8201, 0.1632, 0.9631], ["O", 0.706, 0.3626, 0.8198], ["O", 0.4063, 0.2094, 0.8409], ["Ta", 0.3962, 0.2938, 0.878], ["Ti", 0.8463, 0.7154, 0.8626], ["Ta", 0.8037, 0.0435, 0.9334], ["O", 0.1623, 0.541, 0.7056], ["O", 0.5763, 0.8755, 0.7663], ["O", 0.2202, 0.6339, 0.8041], ["Ta", 0.4869, 0.8252, 0.6857], ["O", 0.3761, 0.8798, 0.9122], ["Ta", 0.9928, 0.9216, 0.7971], ["O", 0.0944, 0.1144, 0.7821], ["O", 0.353, 0.6612, 0.9594], ["O", 0.9688, 0.3672, 0.7704], ["O", 0.8655, 0.8, 0.9695], ["O", 0.3628, 0.1441, 0.9619], ["O", 0.5349, 0.8624, 0.8694], ["O", 0.6453, 0.8736, 0.9589], ["O", 0.1476, 0.3527, 0.809], ["O", 0.4645, 0.3878, 0.7425], ["O", 0.5002, 0.7189, 0.8221], ["Ta", 0.4912, 0.6712, 0.8667], ["O", 0.465, 0.6649, 0.9102], ["O", 0.6458, 0.0239, 0.9143], ["O", 0.3944, 0.1348, 0.7766], ["O", 0.8377, 0.9564, 0.805], ["O", 0.6874, 0.5732, 0.7123], ["O", 0.6692, 0.2876, 0.7546], ["O", 0.5091, 0.528, 0.9612], ["Ta", 0.7298, 0.4458, 0.924], ["O", 0.4057, 0.9168, 0.7982], ["O", 0.0069, 0.0552, 0.9556], ["O", 0.1434, 0.8533, 0.9573], ["O", 0.4867, 0.1421, 0.7084], ["O", 0.9511, 0.4655, 0.8208], ["Ta", 0.3128, 0.0011, 0.9357], ["O", 0.9984, 0.3917, 0.866], ["O", 0.9788, 0.8304, 0.7628], ["O", 0.5238, 0.5152, 0.6579], ["Ti", 0.3746, 0.5006, 0.9365], ["O", 0.8005, 0.1272, 0.6544], ["O", 0.9667, 0.188, 0.9128], ["O", 0.6327, 0.9954, 0.7039], ["O", 0.5865, 0.3931, 0.8976], ["O", 0.1359, 0.3461, 0.6602], ["Ta", 0.1458, 0.2099, 0.9247], ["O", 0.438, 0.4676, 0.8639], ["O", 0.867, 0.8382, 0.7115], ["O", 0.0092, 0.9845, 0.6553], ["O", 0.0007, 0.679, 0.7108], ["O", 0.8204, 0.5371, 0.8671], ["O", 0.1692, 0.3471, 0.7362], ["O", 0.3349, 0.8336, 0.7031], ["O", 0.8888, 0.116, 0.7543], ["Ta", 0.3571, 0.047, 0.8166], ["O", 0.4198, 0.1195, 0.901], ["O", 0.2001, 0.2077, 0.8822], ["O", 0.8302, 0.8951, 0.9172], ["O", 0.2099, 0.3308, 0.9609], ["Ta", 0.7044, 0.1679, 0.6812], ["O", 0.8118, 0.6841, 0.6563], ["O", 0.5022, 0.9955, 0.6591], ["Ta", 0.0712, 0.2675, 0.7699], ["Ta", 0.0386, 0.4573, 0.9153], ["O", 0.1959, 0.0087, 0.7075], ["O", 0.4378, 0.9479, 0.9622], ["Ta", 0.8142, 0.3739, 0.8556], ["O", 0.2849, 0.5804, 0.8578], ["O", 0.0286, 0.5514, 0.6575], ["O", 0.8793, 0.2984, 0.7006], ["O", 0.667, 0.1835, 0.8646], ["O", 0.8445, 0.6355, 0.9301], ["O", 0.5252, 0.6915, 0.7081], ["O", 0.1909, 0.8428, 0.6595], ["Ta", 0.8159, 0.3824, 0.7857], ["Ta", 0.534, 0.5877, 0.7416], ["O", 0.9094, 0.7769, 0.8257], ["Ti", 0.4735, 0.8207, 0.939], ["Ta", 0.0249, 0.9898, 0.6949], ["O", 0.0228, 0.1491, 0.7034], ["O", 0.6796, 0.7109, 0.8663]]}, "definitions": "The barrier for holes is the channel's valence edge less the insulator's, and that for electrons is the insulator's conduction edge less the channel's. By our own rule, the glass's valence edge passes over one filled level for every 20 anions, which in oxides usually puts it 0.2 to 0.7 eV under the highest, and with nitrogen can put it further. Its conduction edge passes over up to as many empty levels that are spread over fewer than ten atoms.", "run_times": ["r²SCAN and HSE06 on the channel's crystal (4 atoms): 11 s on 16 vCPUs (Intel Xeon).", "melt, quench and vibrations of the glass with PET-MAD, 6 runs (102 atoms): 1,696 to 1,771 s each on 4 vCPUs (AMD EPYC).", "r²SCAN relaxation of the glass in the DFT code, 6 runs (102 atoms): 335 to 1,285 s each on 16 vCPUs (AMD EPYC, Intel Xeon).", "levels of the glass in the DFT code, once with HSE06 and twice with dielectric-dependent PBE0, 6 runs (102 atoms): 290 to 463 s each on 16 vCPUs (AMD EPYC, Intel Xeon).", "melt and quench of the insulator on the channel with PET-MAD, 10 runs (279 atoms): 1,245 to 2,553 s each on 16 vCPUs (AMD EPYC).", "r²SCAN relaxation of the stack in the DFT code, 10 runs (369 atoms): 307 to 922 s each on 16 vCPUs (AMD EPYC, Intel Xeon)."]}